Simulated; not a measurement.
{"formula": "BaAgP", "space_group": "Cmcm", "property": "electric field gradients and quadrupole couplings", "method": {"name": "r²SCAN+rVV10", "program": "dft", "known_error": "In our tests on 74 crystals, 83 quadrupole couplings of various elements lay typically 10% from the measured ones, and within 25% four times in five, though small ones can be far off."}, "notes": ["The gradients are for atoms at rest. Vzz is the tensor's principal value of largest size. A coupling is the size of eQVzz/h, for the isotope's tabulated quadrupole moment Q (Stone, IAEA, INDC(NDS)-0833, 2021)."], "caution": "The crystal's structure or ground state is in some doubt; see the notes after the results.", "structure": {"cell": {"a": 6.38, "b": 8.108, "c": 6.297}, "sites": [["Ba", "4c", 0, 0.3605, 0.25], ["Ag", "4a", 0, 0, 0], ["P", "4c", 0, 0.7697, 0.25]], "relaxed_in": "r²SCAN+rVV10", "starting_structure": "a calculated one from the Alexandria database"}, "values": {"sites": {"Ba": {"Vzz_1e21_V_per_m2": -12.0, "asymmetry": 0.17, "Vzz_axis": "along a", "isotope": "137Ba", "quadrupole_coupling_size_MHz": 68.6, "highest_NQR_line_MHz": 34.5}, "Ag": {"Vzz_1e21_V_per_m2": -23.2, "asymmetry": 0.1}, "P": {"Vzz_1e21_V_per_m2": -4.15, "asymmetry": 0.62}}}, "ground_state": {"method": "r²SCAN+rVV10", "program": "dft", "energy_above_hull_meV_per_atom": 94, "magnetic_order": "none"}, "notes_on_the_results": {"notes": ["The remaining notes are on the crystal's structure and ground state.", "The crystal lies 94 meV per atom above another structure of this formula, a measured one (COD 7209317) in space group P6_3/mmc.", "In r²SCAN+rVV10, a gap as narrow as this crystal's is often half the real one, or less."]}, "run_times": {"this_property": ["r²SCAN+rVV10 single point with electric field gradients (6 atoms, 216 k-points): 19 s on 4 vCPUs (Intel Xeon)."]}}